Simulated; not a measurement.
{"reaction": "AlCl2(NMe2) → AlHCl2 + MeN=CH2", "what": "β-Hydride elimination from NMe2 in dichloro(dimethylamido)aluminium, in the gas", "ligands": {"NMe2": "dimethylamido"}, "about": "Each species is calculated as one uncharged molecule in vacuum, in its lowest form found, whatever its form in a real solid, liquid or vapour. Molecules are chosen to fill series, and some have never been made.", "series": ["β-Hydride elimination from NMe2 in MCl2(NMe2), in the gas", "β-Hydride elimination from X in AlCl2X, in the gas", "β-Hydride elimination from NMe2 in Al(NMe2)Z2, in the gas"], "method": {"program": "The DFT code, in Gaussian basis sets, with all electrons and scalar relativity (X2C).", "structures": "Shapes, conformers and spins were searched with the learned potential OrbMol-v2. The lowest few of each spin were then relaxed in PBE0-D3(BJ), which also gave the harmonic vibrations. That used x2c-TZVPPall on C and H, and the energies' basis on other atoms.", "energies": "Single points on those structures, each with a search for lower electronic states, in x2c-TZVPPall (quadruple zeta from K on) with added diffuse functions, and with no counterpoise correction. Open shells are unrestricted, and so is a singlet where that lowers it. Each species has the spin that is lowest in ωB97M-V, which is the main method. ωB97M(2) is a double hybrid.", "CCSD(T)": "On restricted Hartree–Fock orbitals, in x2c-TZVPPall, plus MP2's change on going to x2c-QZVPPall with added diffuse functions. Hf to Hg instead have cc-pwCVTZ-PP and cc-pwCVQZ-PP, with core potentials. The valence is correlated, with any shells just under it, and the rest is frozen. It isn't extrapolated to a complete basis.", "thermal_terms": "An ideal gas at 1 bar, of rigid rotors with PBE0-D3(BJ)'s unscaled harmonic vibrations. The entropy of modes under about 100 cm⁻¹ is damped by Grimme's formula. Only one conformer counts, so entropies and free energies of floppy molecules are rough. All the methods share these terms, and the spin–orbit shift.", "charges_and_bond_orders": "Intrinsic charges and spin populations come from the DFT code's own form of intrinsic atomic orbitals, and bond orders are Wiberg–Mayer indices in similar orbitals.", "spin_orbit_coupling": "Only degenerate radicals' first-order lowering is counted, from their PBE0 orbitals, or for a free atom from the DFT code's built-in PBE atom."}, "check_against_measurements": "This kind of step is unchecked, as the check had no such case. On 16 measured enthalpies of reductive elimination (of H2, CH4, SiH4 or a halogen, mostly from groups 13 and 14), ωB97M-V is off by a mean of 11 kJ/mol (3.7%), and passes the marks that were set beforehand.", "check_of_the_search": "Of 139 random reactions that were searched again, with 2.5 times the effort and other random starts, 0 of 263 species and 2 of 32 saddles came out over 4 kJ/mol lower. The largest fall in a barrier was 41 kJ/mol (13%). The reaction enthalpies moved by a mean of 0.1 kJ/mol (0.04%). That leaves out 1 whose repeat hadn't ended.", "products_less_reactants": {"enthalpy_at_298_K_kJ_per_mol": {"ωB97M-V": 183.6, "PBE0-D3(BJ)": 193.1, "r²SCAN-D4": 189.3, "ωB97M(2)": 184.4, "CCSD(T)": 182.0}, "agreement": "The 5 values agree on its sign. They span 11 kJ/mol, or 6% of ωB97M-V's.", "its_parts_kJ_per_mol": {"ωB97M-V electronic energy": 203.2, "spin–orbit shift": 0.0, "PBE0-D3(BJ) zero-point energy": -20.7, "heating to 298 K": 1.2}, "PBE0-D3(BJ)_entropy_at_298_K_J_per_mol_K": 170, "ωB97M-V_Gibbs_energy_at_1_bar_kJ_per_mol": {"298 K": 133, "500 K": 97, "700 K": 62}, "D3(BJ)_dispersion's_part_of_PBE0's_value_kJ_per_mol": 11.0}, "barrier": {"path": "One step, in the reactant's spin, in which a hydrogen moves from the ligand's β carbon to the centre, through a four-membered ring. No other mechanism was searched, and one may be faster.", "search": "It's the lowest found in 16 tries with the learned potential OrbMol-v2, refined in PBE0-D3(BJ). It was followed downhill to both sides in PBE0-D3(BJ) too.", "check_against_measurements": "This reaction counts as unchecked, as the check had too few cases like it. A check on 9 measured activation energies (of β-hydride elimination from alkyls of B, Al and Ga, and of the decay of SiH4, Si2H6 and GeH4) missed its marks, as only 5 gave a saddle in PBE0. With ωB97M-V added for such saddles, 9 of the same cases give one, and ωB97M-V is off by a mean of 10 kJ/mol (6.3%), and most on Si2H6, whose saddle lies under its products. Its changes between like molecules are 83% off, and too few are clear for a verdict.", "notes": ["In enthalpy the saddle lies below the separate products, so parting those takes more than this barrier."], "from_the_separate_reactants_to_the_saddle_without_tunnelling": {"enthalpy_at_298_K_kJ_per_mol": {"ωB97M-V": 164.9, "PBE0-D3(BJ)": 158.8, "r²SCAN-D4": 148.6, "ωB97M(2)": 168.8, "CCSD(T)": 167.4}, "agreement": "The 5 values agree on its sign. They span 20 kJ/mol, or 12% of ωB97M-V's.", "its_parts_kJ_per_mol": {"ωB97M-V electronic energy": 180.7, "spin–orbit shift": 0.0, "PBE0-D3(BJ) zero-point energy": -14.8, "heating to 298 K": -1.1}, "PBE0-D3(BJ)_entropy_at_298_K_J_per_mol_K": 4, "ωB97M-V_Gibbs_energy_at_1_bar_kJ_per_mol": {"298 K": 164, "500 K": 163, "700 K": 163}, "D3(BJ)_dispersion's_part_of_PBE0's_value_kJ_per_mol": -1.8}, "saddle_in_PBE0-D3(BJ)": {"imaginary_wavenumber_cm⁻¹": 564, "breaking": [{"bond": "C–H", "length_Å": 1.774, "order": 0.27}, {"bond": "Al–N", "length_Å": 1.929, "order": 0.45}], "forming": [{"bond": "Al–H", "length_Å": 1.694, "order": 0.48}], "moving_hydrogen's_intrinsic_charge_e": -0.2, "centre's_intrinsic_charge_e": 0.99, "atoms_Å": "Al 0.000 0.000 0.000; Cl -0.910 1.183 1.473; Cl 2.065 0.101 -0.351; C -0.869 -1.662 -1.193; N -0.697 -1.796 0.110; C -1.895 -2.035 0.903; H 0.006 -1.710 -1.836; H -1.828 -1.852 -1.678; H -0.849 0.092 -1.463; H -1.616 -2.119 1.950; H -2.625 -1.223 0.813; H -2.368 -2.969 0.593"}}, "rates": {"method": "Transition-state theory for this one path, with no tunnelling or recrossing. It's capped where the step or its reverse would outrun the collisions of hard spheres 5 Å across. It's the forward rate alone, in the high-pressure limit, so a small molecule at a reactor's pressure can be far slower, and a surface far faster. The rates aren't checked against measurements, and an error of 10 kJ/mol changes one 8-fold at 300 °C. The methods share their entropies, whose error can be tenfold too, and isn't in the spread.", "200 °C": {"log10_of_the_rate_per_s": {"ωB97M-V": -5.0, "PBE0-D3(BJ)": -4.4, "r²SCAN-D4": -3.2, "ωB97M(2)": -5.5, "CCSD(T)": -5.3}, "spread_across_methods_in_powers_of_ten": 2.2, "in_ωB97M-V": {"set_by": "the saddle", "ΔH_kJ_per_mol": 165, "log10_of_the_prefactor_of_exp(−ΔH/RT)_per_s": 13.1}}, "300 °C": {"log10_of_the_rate_per_s": {"ωB97M-V": -1.8, "PBE0-D3(BJ)": -1.2, "r²SCAN-D4": -0.3, "ωB97M(2)": -2.2, "CCSD(T)": -2.0}, "spread_across_methods_in_powers_of_ten": 1.8, "in_ωB97M-V": {"set_by": "the saddle", "ΔH_kJ_per_mol": 164, "log10_of_the_prefactor_of_exp(−ΔH/RT)_per_s": 13.2}}, "400 °C": {"log10_of_the_rate_per_s": {"ωB97M-V": 0.5, "PBE0-D3(BJ)": 1.0, "r²SCAN-D4": 1.8, "ωB97M(2)": 0.2, "CCSD(T)": 0.3}, "spread_across_methods_in_powers_of_ten": 1.6, "in_ωB97M-V": {"set_by": "the saddle", "ΔH_kJ_per_mol": 164, "log10_of_the_prefactor_of_exp(−ΔH/RT)_per_s": 13.2}}}, "species": [{"species": "AlCl2(NMe2)", "name": "dichloro(dimethylamido)aluminium", "formula": "C2H6AlCl2N", "spin": "singlet", "starts_relaxed": {"by the learned potential": 24, "by DFT, until clearly higher": 1}, "in_PBE0-D3(BJ)": {"bonds_to_the_centre": [{"ligand": "Cl", "count": 2, "distances_Å": {"Al–Cl": 2.084}, "bond_order": 0.94, "relaxed_force_constant_N_per_m": 265, "ligand's_intrinsic_charge_e": -0.37}, {"ligand": "NMe2", "count": 1, "distances_Å": {"Al–N": 1.751}, "bond_order": 0.91, "relaxed_force_constant_N_per_m": 422, "ligand's_intrinsic_charge_e": -0.35}], "angles_degrees": {"Cl–Al–Cl": [119], "Cl–Al–N": [120]}, "centre's_charge_e": {"intrinsic": 1.08, "Bader": 2.4}, "dipole_moment_D": 2.26, "highest_filled_level_eV": -6.86, "orbital_gap_eV": 6.0, "zero_point_energy_kJ_per_mol": 225.8, "entropy_at_298_K_J_per_mol_K": 379, "strongest_harmonic_infrared_bands_[cm⁻¹,km/mol]": [[611, 180], [1034, 128], [1219, 76], [2996, 166], [3035, 76]], "atoms_Å": "Al 0.000 0.000 0.000; Cl -0.150 0.585 1.995; Cl 1.377 0.951 -1.242; C -0.979 -1.739 -1.995; N -1.021 -1.278 -0.626; C -1.997 -1.987 0.171; H -0.723 -2.805 -2.047; H -1.952 -1.610 -2.486; H -0.236 -1.186 -2.571; H -2.005 -1.619 1.197; H -3.007 -1.865 -0.240; H -1.780 -3.062 0.198"}}, {"species": "AlHCl2", "name": "dichlorohydridoaluminium", "formula": "HAlCl2", "spin": "singlet", "starts_relaxed": {"by the learned potential": 16, "by DFT, until clearly higher": 3}, "in_PBE0-D3(BJ)": {"bonds_to_the_centre": [{"ligand": "H", "count": 1, "distances_Å": {"Al–H": 1.561}, "bond_order": 0.88, "relaxed_force_constant_N_per_m": 231, "ligand's_intrinsic_charge_e": -0.23}, {"ligand": "Cl", "count": 2, "distances_Å": {"Al–Cl": 2.081}, "bond_order": 0.97, "relaxed_force_constant_N_per_m": 269, "ligand's_intrinsic_charge_e": -0.36}], "angles_degrees": {"Cl–Al–Cl": [118], "Cl–Al–H": [121]}, "centre's_charge_e": {"intrinsic": 0.96, "Bader": 2.33}, "dipole_moment_D": 1.05, "highest_filled_level_eV": -9.34, "orbital_gap_eV": 7.85, "zero_point_energy_kJ_per_mol": 25.9, "entropy_at_298_K_J_per_mol_K": 289, "strongest_harmonic_infrared_bands_[cm⁻¹,km/mol]": [[450, 102], [481, 42], [583, 36], [655, 290], [2009, 100]], "atoms_Å": "Al 0.000 0.000 0.000; H 0.319 0.929 -1.214; Cl 1.432 -0.376 1.463; Cl -1.868 -0.896 0.199"}}, {"species": "MeN=CH2", "name": "N-methylmethanimine", "formula": "C2H5N", "smiles": "C=NC", "spin": "singlet"}], "run_times": ["search over shapes, conformers and spins, with the learned potential OrbMol-v2, 3 runs (4 to 12 atoms): 21 to 38 s each on 4 vCPUs (AMD EPYC).", "PBE0-D3(BJ) relaxations and vibrations, in the DFT code, 3 runs (4 to 12 atoms): 34 to 112 s each on 4 vCPUs (AMD EPYC).", "single points in four functionals, with PBE0's charges and bond orders, in the DFT code, 4 runs (4 to 12 atoms): 23 to 87 s each on 4 vCPUs (AMD EPYC).", "CCSD(T) in a triple-zeta basis, and MP2 in a quadruple-zeta one, in the DFT code, 2 runs (12 atoms): 52 to 54 s each on 16 vCPUs (AMD EPYC).", "CCSD(T) in a triple-zeta basis, and MP2 in a quadruple-zeta one, in the DFT code (4 atoms): 13 s on 4 vCPUs (AMD EPYC).", "CCSD(T) in a triple-zeta basis, and MP2 in a quadruple-zeta one, in the DFT code (8 atoms): 6 s on 8 vCPUs (AMD EPYC).", "search for the saddle point, with the learned potential OrbMol-v2 (12 atoms): 200 s on 4 vCPUs (AMD EPYC).", "PBE0-D3(BJ) saddle search and vibrations, in the DFT code (12 atoms): 326 s on 4 vCPUs (AMD EPYC)."]}